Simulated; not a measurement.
{"formula": "Fe2Ir", "space_group": "C2/m", "property": "relaxed structure and formation energy", "method": {"name": "r²SCAN", "program": "dft", "known_error": "On magnetic metals in our tests, it missed measured formation enthalpies by 0.08 eV per atom and volumes by 2% on average. Its competing phases and elements may have used any of our builds. Put on one zero, their energies agreed within 0.13 meV per atom in nine of ten, but about one magnetic run in fifty ended in another state."}, "notes": ["A learned potential took the relaxation's first steps, and DFT finished it. No distortion of lower symmetry was looked for, except any that an order of spins or orbitals brings, so the crystal may be unstable against one.", "The values with spin–orbit coupling rest on a further run, with no atom moved and the spins started along c. All the others leave it out.", "The hull is built from a list of measured and predicted phases of these elements, in the same method. Most of those were relaxed by a learned potential and then loosely by DFT, which in a few left the potential's cell as it was.", "In our tests the cohesive energies of 22 transition metals missed by 0.4 eV per atom on average, and a compound carries its elements' errors in proportion.", "The states at the Fermi level are averaged over about 0.1 eV.", "A label such as Fe1 counts that element's sites, in the structure's order.", "The formation energy is relative to ferromagnetic bcc Fe and fcc Ir.", "r²SCAN puts the magnetic metals Cr, Fe and Co too low in energy beside many of their compounds, so one that has been made can seem unstable, most of all where that element is among its competing phases. In our tests, the formation energies of CoSb, Co₂P, Zr₂Co, HfCo₂, FeGe, FeSi and Cr₃Si lay about 0.1 to 0.2 eV per atom above measured ones, but those of Pt's alloys with Cr or Fe (CrPt₃, FePt, FePt₃ and Fe₃Pt) lay about as far below.", "The magnetic orders were compared without spin–orbit coupling, which is strong on Ir, and can change which is lowest.", "r²SCAN can give a metal moments that are too large, or that the real one lacks, and can choose the wrong order."], "values": {"formation_energy_eV_per_atom": -0.114, "energy_above_hull_meV_per_atom": 62, "cohesive_energy_eV_per_atom": 5.6, "band_gap_eV": 0.0, "states_at_fermi_level_per_eV_per_atom": 0.5, "unenhanced_sommerfeld_coefficient_mJ_per_K2_per_mol_of_atoms": 1.18, "density_g_per_cm3": 12.93, "volume_Å3_per_atom": 13.01, "magnetic_order": "ferromagnetic", "kind_of_order_is_decided_in_this_method": true, "net_moment_μB_per_formula_unit": 6.72, "formation_energy_with_spin_orbit_eV_per_atom": -0.114, "band_gap_with_spin_orbit_eV": 0.0, "states_at_fermi_level_with_spin_orbit_per_eV_per_atom": 0.55, "dimensions_of_bonding": 3, "is_polar": false, "nearest_neighbours_Å": {"Fe–Ir": 2.52, "Fe–Fe": 2.53}, "neighbours": {"Fe1": "4 Ir at 2.52 Å and 10 Fe (4 at 2.53 and 6 at 2.91 to 3.02 Å)", "Fe2": "6 Ir (4 at 2.57 and 2 at 3.04 Å) and 8 Fe (4 at 2.58, 2 at 2.91 and 2 at 2.98 Å)", "Fe3": "9 Fe (6 at 2.53 to 2.58 and 3 at 2.91 to 3.02 Å) and 5 Ir (2 at 2.58 and 3 at 2.90 to 3.06 Å)", "Ir": "10 Fe (6 at 2.52 to 2.58 and 4 at 2.90 to 3.06 Å) and 4 Ir (2 at 2.70 and 2 at 2.91 Å)"}, "lowest_mixture_of_other_formulas": [{"formula": "Fe3Ir", "space_group": "P4/mmm", "share_of_atoms": 0.667, "formation_energy_eV_per_atom": -0.164, "structure_is_by_analogy": true}, {"formula": "FeIr", "space_group": "Pm-3m", "share_of_atoms": 0.333, "formation_energy_eV_per_atom": -0.2, "structure_is_by_analogy": true}], "energy_above_that_mixture_meV_per_atom": 62}, "structure": {"cell": {"a": 9.436, "b": 2.914, "c": 5.962, "beta": 107.79}, "sites": [["Fe", "2a", 0, 0, 0], ["Fe", "2c", 0, 0, 0.5], ["Fe", "4i", 0.3359, 0, 0.164], ["Ir", "4i", 0.3383, 0, 0.679]], "relaxed_in": "r²SCAN", "before_relaxation": {"source": "a calculated one from the Alexandria database", "space_group": "Cm", "cell": {"a": 9.492, "b": 2.703, "c": 6.077, "beta": 104}, "sites": [["Fe", "2a", 0, 0, 0], ["Fe", "2a", 0.0482, 0, 0.6035], ["Fe", "2a", 0.3436, 0, 0.6697], ["Fe", "2a", 0.6714, 0, 0.3483], ["Ir", "2a", 0.3902, 0, 0.2738], ["Ir", "2a", 0.716, 0, 0.9224]]}}, "notes_on_the_results": {"notes": ["The crystal's relaxation began in space group Cm with 6 atoms in the primitive cell, and ended within 0.03 Å of the higher symmetry of space group C2/m.", "Another structure of this formula, one from Alexandria in space group Cmcm, lies 43 meV per atom below the crystal. That structure has a formation energy of −0.156 eV per atom and 13.1 Å³ per atom, and is listed with 6 atoms in its primitive cell. On its own mesh of k-points, that structure's gap is zero in r²SCAN."]}, "run_times": {"relaxation_and_ground_state": ["The learned potential PET-OMat, first guess at the structure, which DFT may not use (6 atoms): 11 s on 4 vCPUs (Intel Xeon).", "r²SCAN single point, 15 runs (6 atoms): from 13 s (480 k-points, light settings) to 32 s (480 k-points, spin-polarised, light settings) on 4 vCPUs (Intel Xeon), summing to 6.1 min.", "r²SCAN single point, 12 runs (spin-polarised): from 6 s (12 atoms, 240 k-points, light settings) to 92 s (12 atoms, 640 k-points) on 16 vCPUs, summing to 4.9 min.", "r²SCAN relaxation, 7 runs (spin-polarised): from 11 s (12 atoms, 300 k-points, 2 steps) to 1.7 min (12 atoms, 252 k-points, 10 steps) on 16 vCPUs, summing to 5.8 min.", "r²SCAN single point with band energies, 2 runs (6 atoms, 1,152 k-points, bands at 401 k-points, spin-polarised): 14 to 18 s each on 16 vCPUs (AMD EPYC).", "r²SCAN single point with density of states (6 atoms, 270 k-points, 2,160-point k-mesh for the density of states, spin-polarised): 8 s on 16 vCPUs (AMD EPYC).", "r²SCAN+SOC single point with density of states (6 atoms, 270 k-points, 2,160-point k-mesh for the density of states): 25 s on 16 vCPUs (AMD EPYC).", "Together these used 3.6 vCPU-hours."]}}